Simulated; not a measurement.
{"formula": "LaCe2AcN4", "space_group": "P2/m", "property": "plasma frequency and Fermi velocity", "method": {"name": "r²SCAN", "program": "The DFT code and BoltzTraP2 26.3.1", "known_error": "In our tests on 28 metals, its plasma frequencies missed the measured ones by 13% in the median and were mostly too high, most of all in the magnets Fe and FeSn, at 1.7 and 2.6 times the measured."}, "notes": ["BoltzTraP2 interpolated the bands from 556 irreducible k-points. The sums over the Fermi surface are at 300 K, without spin–orbit coupling. The plasma frequency is Drude's, unscreened. All electrons are taken to have one mean free path λ, which isn't calculated. Correlations that make electrons heavier are left out.", "These are the figures of the magnetic order that is given, and can change much with that order.", "Where Ce's 4f states lie at the Fermi level, their correlation can make the real velocity and plasma frequency far lower.", "The remaining notes are on the crystal's structure and ground state.", "r²SCAN leaves the 4f electron of trivalent Ce at the Fermi level, which can make an insulator a metal. A partly filled 4f shell has several states in r²SCAN, and a calculation can end in one that is up to 0.1 eV per atom above the lowest.", "r²SCAN can give a metal moments that are too large, or that the real one lacks, and can choose the wrong order."], "caution": "The crystal's structure or ground state is in some doubt; see the notes after the results.", "values": {"plasma_frequency_eV": 2.2, "rms_fermi_velocity_1e5_m_per_s": 2.36, "resistivity_times_mean_free_path_1e-16_ohm_m2": 28.8, "lowest_plasma_frequency_eV": 1.69, "highest_plasma_frequency_eV": 2.43, "resistivity_times_mean_free_path_along_best_axis_1e-16_ohm_m2": 23.5, "resistivity_times_mean_free_path_along_worst_axis_1e-16_ohm_m2": 49.6}, "structure": {"cell": {"a": 6.391, "b": 3.687, "c": 6.434, "beta": 109.33}, "sites": [["La", "1a", 0, 0, 0], ["Ce", "1f", 0, 0.5, 0.5], ["Ce", "1g", 0.5, 0, 0.5], ["Ac", "1e", 0.5, 0.5, 0], ["N", "2m", 0.2353, 0, 0.7238], ["N", "2n", 0.251, 0.5, 0.2707]], "relaxed_in": "r²SCAN", "starting_structure": "a calculated one from the Alexandria database"}, "ground_state": {"method": "r²SCAN", "program": "dft", "energy_above_hull_meV_per_atom": 18, "magnetic_order": "antiferromagnetic", "kind_of_order_is_decided_in_this_method": false}, "notes_on_the_results": {"notes": ["The plasma frequency is 2.43 eV along b, 2.41 at 7° from a and 1.69 at 7° from the normal to the ab plane, with a root mean square of 2.20. On their own k-mesh, these sums have 0.60 states per eV and atom at the Fermi level.", "The resistivity times λ is 23.5 × 10⁻¹⁶ Ω m² at 9° from a, 24.2 along b and 49.6 at 9° from the normal to the ab plane, with a harmonic mean of 28.8.", "The remaining notes are on the crystal's structure and ground state.", "The magnetic order is undecided, since the lowest states are too close to rank with confidence."]}, "run_times": {"this_property": ["r²SCAN single point with band energies, 5 runs (16 atoms, 320 k-points, spin-polarised): from 2.5 min (bands at 320 k-points) to 5.8 min (bands at 556 k-points) on 16 vCPUs (Intel Xeon), summing to 17 min.", "BoltzTraP2, band interpolation and Boltzmann transport, 3 runs (16 atoms, 12 bands): from 4 s (76 irreducible k-points) to 4 s (556 irreducible k-points) on 4 vCPUs (AMD EPYC), summing to 12 s.", "Together these used 4.6 vCPU-hours."]}}